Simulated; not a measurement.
{"formula": "CsNa2Ca2F7", "space_group": "I4/mmm", "property": "orbital make-up of the electronic states", "method": {"name": "r²SCAN, with Löwdin's projections of the states", "program": "our DFT code", "known_error": "In our tests on 61 crystals, our DFT code and VASP agreed within 0.05 eV on a centre and 1 point on a share nine times in ten, but another choice of orbitals often changes a share by 10 to 60% of itself, and typically moves a centre by 0.1 eV, or by 0.3 for an early metal's d and 0.7 for a metal's p."}, "notes": ["Our DFT code projects the states on free atoms' orbitals, made orthogonal by Löwdin's method, and our own script averages over energy, so counts and shares are approximate.", "A shell's centre is the mean energy of the middle 80% of its filled states, over all its element's atoms, and its marks are the means around their 10% and 90% points. Its count includes its share of the bonds, so a formally empty shell has one too.", "What a shell has below the lowest energy that is counted, as in the 2s bands of N, O and F, is left out, so its count can be short.", "Energies are from the valence-band top, and states are counted down to −12 eV, or −17 for Cs 5p. A shell may have gaps between its marks, so its centre is a mean and needn't be a level. Weight in a distant band can pull a mark far out, and the centre too.", "The shares of the highest filled and the lowest empty state are means over any states that are degenerate with them. Those within 0.3 eV can differ, since a flatter band nearby can outweigh that state.", "The empty d shell of Ca is projected on for the shares, and not for the counts.", "The empty d shell of Cs isn't projected on, so the other atoms' shares take in part of that weight.", "The d shell of Ca is wide enough to take in part of the neighbours' states, so its weight in the filled states can be too high.", "These states are calculated without spin–orbit coupling, which would split Cs 5p.", "The remaining notes are on the crystal's structure and ground state.", "The gap of a halide in r²SCAN is typically 25 to 35% too narrow, by our tests."], "caution": "Some of these results are doubtful; see the notes after them.", "structure": {"cell": {"a": 4.513, "c": 19.023}, "sites": [["Cs", "2a", 0, 0, 0], ["Na", "4d", 0, 0.5, 0.25], ["Ca", "4e", 0, 0, 0.3827], ["F", "2b", 0, 0, 0.5], ["F", "4e", 0, 0, 0.2653], ["F", "8g", 0, 0.5, 0.1226]], "relaxed_in": "r²SCAN", "starting_structure": "a calculated one from the Alexandria database"}, "values": {"filled_shells": {"Cs 5p": {"electrons_per_atom": 5.9, "centre_eV": -4.65, "lower_mark_eV": -4.9, "upper_mark_eV": -3.9}, "F 2p": {"electrons_per_atom": 5.8, "centre_eV": -0.85, "lower_mark_eV": -1.5, "upper_mark_eV": -0.3}}, "shares_within_0.3_eV_of_the_valence_band_top_percent": {"F 2p": 98, "the rest": 1}, "shares_within_0.3_eV_of_the_conduction_band_bottom_percent": {"F 2p": 1, "the rest": 99}, "shares_of_the_highest_filled_state_percent": {"F 2p": 100}, "shares_of_the_lowest_empty_state_percent": {"the rest": 100}}, "ground_state": {"method": "r²SCAN", "program": "our DFT code", "energy_above_hull_meV_per_atom": 42, "magnetic_order": "none"}, "notes_on_the_results": {"notes": ["The highest energy at which Cs 5p holds most of the states is −4.40 eV, and the next band begins 2.60 eV above that.", "The rest of the states lies in shells that aren't named, such as most elements' outer s, or in no orbital, as between the atoms. At the conduction-band bottom it is so large that the named shells are a poor description. Most metals' empty p shells aren't projected on, so their neighbours' counts and shares take in part of that weight."]}, "run_times": {"this_property": ["Our DFT code, r²SCAN single point with density of states, 2 runs (12 atoms, 6×6×6 k-mesh, 13×13×13 k-mesh for the density of states): 27 s each on 16 vCPUs (Intel Xeon).", "Of these, the runs added for the analysis of the shells (methods run: r²SCAN) used 7.2 vCPU-minutes.", "Of these, the runs added for the analysis of the band edges (methods run: r²SCAN) used 7.2 vCPU-minutes.", "A calculation may also rest on runs that weren't added for it."]}}